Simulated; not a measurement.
{"material": "amorphous Si₂Y₂O₇ on InGaAs₂", "family": "amorphous insulators on silicon, germanium and other cubic channels", "design": {"channel": "InGaAs2", "host": "Y", "guest": "Si", "share": 0.5, "nitrogen": 0}, "what": "one cell of amorphous Si₂Y₂O₇", "formula": "Y20O70Si20", "method": "Quenched from the melt with the learned potential PET-MAD, which also gave the vibrations, and relaxed with its cell in r²SCAN (our DFT code). The gap with vibrations is from one snapshot, so its difference from the gap at rest is noisy. A gap is at Γ. It passes over one filled level for every 20 anions, and up to as many empty ones that are spread over fewer than ten atoms. The optical permittivity is from r²SCAN in VASP.", "check_against_measurements": {"summary": "This method failed its check, against internal photoemission from one group on 12 channels and photoemission from seven groups on silicon. Between channels, a change in the insulator's conduction edge over the channel's valence edge was 0.68 eV off (root mean square), where 0.5 was allowed and predicting no change gives 0.70. A change of insulator was 0.69 eV off for electrons, against 0.64, and 0.87 for holes, against 0.92. Without silica, both were about twice as far off as predicting no change. Against internal photoemission, the conduction edges of insulators other than silica lay 0.5 eV too low on silicon, on average, and 0.5 eV too high on germanium. Barriers for holes were 0.7 eV too high on average, and Al₂O₃'s and HfO₂'s on silicon 0.9 to 2.3 eV too high. Nine of the alloy channels weren't compared, SiGe among them. The channel's gap, which the barrier for electrons subtracts, is unchecked, as are the density, the permittivity and the bonds.", "properties": {}}, "caveats": ["By our own rule, a cell is partly crystallised if its cations' strongest Bragg peak is over half a perfect crystal's. Glassy ones have 0.15 to 0.4 of it, and some lie between.", "The hybrid's gaps of these glasses can miss those of real films by about 2 eV either way. Silica's is 9.9 eV against a measured 8.9 (Afanas'ev and Stesmans, 2000)."], "quench_ps": 13.8, "partly_crystallised": false, "density_g_cm3": 3.729, "optical_permittivity_zz": 2.924, "gap_ev": {"r2scan": 5.014, "hse06": 6.082, "dielectric_dependent_pbe0": 7.728, "dielectric_dependent_pbe0_with_vibrations": 7.37}, "cations": {"Si": {"anions_around": 4.0, "median_bond_angstrom": 1.632}, "Y": {"anions_around": 6.75, "median_bond_angstrom": 2.32}}, "largest_force_left_ev_angstrom": 0.054, "structure_from_learned_potential": {"lattice_angstrom": [[11.538, 0.0, 0.0], [0.0, 11.538, 0.0], [0.0, 0.0, 11.538]], "sites_fractional": [["Si", 0.4166, 0.1232, 0.2357], ["O", 0.3604, 0.955, 0.9621], ["O", 0.175, 0.3738, 0.7836], ["Si", 0.0358, 0.0387, 0.1497], ["O", 0.17, 0.2406, 0.5882], ["O", 0.7506, 0.1433, 0.3793], ["O", 0.6649, 0.1372, 0.7762], ["Y", 0.2353, 0.4901, 0.9127], ["O", 0.4505, 0.9755, 0.5179], ["O", 0.374, 0.9972, 0.2703], ["O", 0.3931, 0.4057, 0.8369], ["O", 0.8886, 0.9991, 0.7214], ["O", 0.7161, 0.2906, 0.2031], ["O", 0.2475, 0.0223, 0.6146], ["Y", 0.6102, 0.0106, 0.444], ["Si", 0.9908, 0.4222, 0.3825], ["Y", 0.6823, 0.8282, 0.1631], ["O", 0.0303, 0.5769, 0.7216], ["Si", 0.4209, 0.5726, 0.4905], ["Y", 0.0387, 0.3914, 0.6617], ["O", 0.9134, 0.2351, 0.678], ["Si", 0.9449, 0.1231, 0.7575], ["Si", 0.9163, 0.4937, 0.9495], ["O", 0.2118, 0.6736, 0.8289], ["Y", 0.6799, 0.6989, 0.416], ["O", 0.0352, 0.2594, 0.0176], ["O", 0.4145, 0.1405, 0.0954], ["O", 0.2892, 0.8267, 0.4842], ["O", 0.6676, 0.1004, 0.9964], ["Y", 0.8296, 0.6126, 0.7479], ["Y", 0.9448, 0.1529, 0.3753], ["O", 0.8863, 0.3382, 0.4434], ["O", 0.4672, 0.2557, 0.6047], ["O", 0.9277, 0.1291, 0.1834], ["Si", 0.4556, 0.7304, 0.6911], ["Si", 0.4757, 0.5979, 0.1194], ["O", 0.5734, 0.2943, 0.3887], ["Y", 0.9669, 0.7826, 0.9994], ["O", 0.2239, 0.3424, 0.091], ["O", 0.0843, 0.1009, 0.7432], ["O", 0.1547, 0.1167, 0.141], ["Y", 0.0422, 0.4109, 0.1426], ["Si", 0.3379, 0.9204, 0.5763], ["O", 0.1782, 0.7326, 0.0544], ["O", 0.8022, 0.7289, 0.5871], ["Si", 0.1347, 0.1078, 0.6086], ["Si", 0.3703, 0.0909, 0.9737], ["Y", 0.7631, 0.9793, 0.8689], ["Y", 0.7369, 0.4889, 0.2036], ["O", 0.8324, 0.8638, 0.289], ["Si", 0.1521, 0.6883, 0.1836], ["O", 0.3776, 0.849, 0.6951], ["O", 0.7233, 0.9292, 0.5672], ["Y", 0.5414, 0.5032, 0.8871], ["Y", 0.3394, 0.7706, 0.9484], ["Si", 0.5448, 0.3314, 0.522], ["O", 0.6386, 0.3115, 0.9154], ["Y", 0.4014, 0.8238, 0.3208], ["O", 0.388, 0.6322, 0.6157], ["O", 0.0576, 0.4965, 0.4781], ["O", 0.7267, 0.5046, 0.4121], ["O", 0.0506, 0.5168, 0.9844], ["O", 0.9253, 0.4875, 0.2773], ["O", 0.5025, 0.4637, 0.5187], ["O", 0.5624, 0.116, 0.2656], ["O", 0.8589, 0.4188, 0.0587], ["O", 0.0665, 0.3177, 0.3217], ["O", 0.0073, 0.7947, 0.4247], ["O", 0.0344, 0.0538, 0.5213], ["O", 0.7938, 0.8613, 0.0161], ["O", 0.8987, 0.4197, 0.8333], ["O", 0.2992, 0.5329, 0.4342], ["Y", 0.1644, 0.6779, 0.4633], ["O", 0.1593, 0.5489, 0.2069], ["O", 0.4375, 0.5152, 0.224], ["Y", 0.8297, 0.221, 0.0457], ["Y", 0.3253, 0.2655, 0.7399], ["O", 0.117, 0.7642, 0.6292], ["O", 0.4791, 0.7406, 0.1392], ["O", 0.0373, 0.9664, 0.2748], ["O", 0.0174, 0.9582, 0.0411], ["O", 0.7266, 0.8133, 0.7802], ["O", 0.4914, 0.6653, 0.4134], ["O", 0.9939, 0.7794, 0.8079], ["O", 0.8499, 0.4684, 0.6149], ["O", 0.5977, 0.8615, 0.3361], ["O", 0.5986, 0.5459, 0.0685], ["O", 0.5772, 0.7558, 0.617], ["Si", 0.6014, 0.176, 0.8952], ["Si", 0.6551, 0.2171, 0.3036], ["O", 0.3612, 0.2359, 0.2936], ["O", 0.8563, 0.6196, 0.9424], ["O", 0.6838, 0.3333, 0.5661], ["O", 0.6782, 0.5052, 0.7661], ["Si", 0.1672, 0.2195, 0.0426], ["O", 0.251, 0.1667, 0.9386], ["Si", 0.7026, 0.8162, 0.645], ["Si", 0.0961, 0.6967, 0.752], ["Y", 0.2989, 0.4084, 0.2759], ["Si", 0.7819, 0.4191, 0.5057], ["O", 0.8831, 0.1422, 0.883], ["O", 0.4757, 0.6906, 0.8223], ["O", 0.7142, 0.6665, 0.2388], ["O", 0.4607, 0.1506, 0.878], ["Si", 0.9683, 0.8405, 0.2981], ["O", 0.227, 0.7431, 0.2867], ["O", 0.3843, 0.5841, 0.0092], ["Y", 0.7509, 0.3247, 0.7515], ["Y", 0.9617, 0.8741, 0.5988], ["O", 0.0144, 0.7419, 0.2008]]}, "structure_after_r2scan": {"lattice_angstrom": [[11.411, 0.194, 0.014], [0.194, 11.368, -0.01], [0.014, -0.01, 11.88]], "sites_fractional": [["Si", 0.4376, 0.1192, 0.2297], ["O", 0.3597, 0.9528, 0.93], ["O", 0.1724, 0.3809, 0.7899], ["Si", 0.0378, 0.0408, 0.1468], ["O", 0.1712, 0.2379, 0.602], ["O", 0.7695, 0.1279, 0.3737], ["O", 0.6642, 0.1436, 0.7826], ["Y", 0.23, 0.4918, 0.9219], ["O", 0.4557, 0.9609, 0.5431], ["O", 0.4029, 0.0121, 0.3091], ["O", 0.391, 0.4052, 0.8537], ["O", 0.8794, 0.003, 0.7167], ["O", 0.7167, 0.2998, 0.2226], ["O", 0.2448, 0.0105, 0.6164], ["Y", 0.589, 0.0169, 0.4413], ["Si", 0.9927, 0.424, 0.3862], ["Y", 0.6833, 0.8406, 0.1667], ["O", 0.0159, 0.5773, 0.7264], ["Si", 0.4252, 0.5644, 0.4768], ["Y", 0.0366, 0.392, 0.6663], ["O", 0.9137, 0.2385, 0.688], ["Si", 0.943, 0.1204, 0.7603], ["Si", 0.9059, 0.4972, 0.9544], ["O", 0.202, 0.6685, 0.8221], ["Y", 0.6857, 0.7088, 0.4186], ["O", 0.0347, 0.2661, 0.0195], ["O", 0.4147, 0.0932, 0.0972], ["O", 0.2899, 0.8198, 0.4814], ["O", 0.6731, 0.1036, 0.9974], ["Y", 0.8177, 0.6157, 0.7518], ["Y", 0.9567, 0.1519, 0.3698], ["O", 0.89, 0.3402, 0.4478], ["O", 0.4651, 0.2709, 0.6176], ["O", 0.931, 0.1377, 0.1794], ["Si", 0.4592, 0.7074, 0.6858], ["Si", 0.4773, 0.6122, 0.1181], ["O", 0.5743, 0.2295, 0.4126], ["Y", 0.9664, 0.7777, 0.9985], ["O", 0.2237, 0.3448, 0.0924], ["O", 0.0827, 0.0897, 0.7433], ["O", 0.1584, 0.1157, 0.138], ["Y", 0.0398, 0.4181, 0.1474], ["Si", 0.3361, 0.9051, 0.5801], ["O", 0.1799, 0.7336, 0.0497], ["O", 0.805, 0.7327, 0.5923], ["Si", 0.134, 0.1034, 0.6135], ["Si", 0.372, 0.0841, 0.9697], ["Y", 0.7651, 0.9768, 0.8713], ["Y", 0.7341, 0.4964, 0.2114], ["O", 0.8342, 0.8825, 0.2738], ["Si", 0.1563, 0.6948, 0.1779], ["O", 0.3643, 0.8194, 0.6904], ["O", 0.7125, 0.9279, 0.5571], ["Y", 0.5417, 0.5021, 0.8979], ["Y", 0.3291, 0.7702, 0.9224], ["Si", 0.5428, 0.318, 0.5188], ["O", 0.6432, 0.3171, 0.9223], ["Y", 0.4039, 0.8202, 0.3202], ["O", 0.4113, 0.5987, 0.6108], ["O", 0.0559, 0.4997, 0.4804], ["O", 0.727, 0.5108, 0.4183], ["O", 0.0404, 0.525, 0.9904], ["O", 0.9259, 0.4918, 0.2839], ["O", 0.4916, 0.4366, 0.4608], ["O", 0.5869, 0.108, 0.2407], ["O", 0.8539, 0.4267, 0.066], ["O", 0.0728, 0.3202, 0.3235], ["O", 0.9979, 0.8032, 0.4169], ["O", 0.0346, 0.0579, 0.5233], ["O", 0.7919, 0.8612, 0.0154], ["O", 0.8881, 0.4182, 0.8441], ["O", 0.2965, 0.5446, 0.4253], ["Y", 0.1562, 0.6824, 0.4557], ["O", 0.163, 0.5532, 0.2008], ["O", 0.4363, 0.5302, 0.2193], ["Y", 0.8324, 0.2262, 0.0408], ["Y", 0.3255, 0.2704, 0.7502], ["O", 0.1031, 0.7579, 0.6246], ["O", 0.4842, 0.7532, 0.1465], ["O", 0.0442, 0.9714, 0.2714], ["O", 0.0175, 0.9556, 0.045], ["O", 0.7143, 0.8222, 0.7745], ["O", 0.4971, 0.6643, 0.4139], ["O", 0.9887, 0.7858, 0.8113], ["O", 0.8439, 0.4667, 0.6208], ["O", 0.5971, 0.8623, 0.3392], ["O", 0.6026, 0.5546, 0.0723], ["O", 0.5787, 0.7451, 0.6175], ["Si", 0.605, 0.1816, 0.9013], ["Si", 0.6692, 0.2023, 0.3053], ["O", 0.3888, 0.2468, 0.2638], ["O", 0.8435, 0.6252, 0.9396], ["O", 0.6796, 0.3385, 0.5622], ["O", 0.6672, 0.5068, 0.7662], ["Si", 0.1678, 0.2221, 0.0452], ["O", 0.253, 0.1687, 0.9438], ["Si", 0.6958, 0.8205, 0.6421], ["Si", 0.0839, 0.6969, 0.7485], ["Y", 0.307, 0.4163, 0.2705], ["Si", 0.7818, 0.4222, 0.5091], ["O", 0.8896, 0.135, 0.8866], ["O", 0.474, 0.6766, 0.8163], ["O", 0.7229, 0.6768, 0.2453], ["O", 0.4636, 0.1579, 0.8902], ["Si", 0.9683, 0.8488, 0.2905], ["O", 0.2268, 0.7519, 0.2796], ["O", 0.3874, 0.5983, 0.0094], ["Y", 0.7447, 0.3282, 0.7495], ["Y", 0.9499, 0.8804, 0.591], ["O", 0.0156, 0.7466, 0.1973]]}, "run_times": ["r²SCAN and HSE06 on the channel's crystal in our DFT code (8 atoms): 279 s on 16 vCPUs (AMD EPYC).", "melt, quench and vibrations of the glass with PET-MAD, 6 runs (110 atoms): 1,613 to 2,934 s each on 4 vCPUs (AMD EPYC).", "r²SCAN relaxation of the glass in our DFT code, 6 runs (110 atoms): 93 to 789 s each on 16 vCPUs (AMD EPYC, Intel Xeon).", "levels of the glass in our DFT code, once with HSE06 and twice with dielectric-dependent PBE0, 6 runs (110 atoms): 239 to 396 s each on 16 vCPUs (AMD EPYC, Intel Xeon).", "melt and quench of the insulator on the channel with PET-MAD, 10 runs (243 atoms): 724 to 1,472 s each on 16 vCPUs (AMD EPYC, Intel Xeon).", "r²SCAN relaxation of the stack in our DFT code, 10 runs (243 atoms): 233 to 810 s each on 16 vCPUs (AMD EPYC, Intel Xeon)."]}